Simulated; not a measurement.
{"formula": "V0.5Ti0.5O2", "space_group": "C2/m", "property": "random alloy", "of": {"alloy": "V1-xTixO2", "x": 0.5}, "method": {"name": "r²SCAN+U (U = 1.4 eV on Ti and 1 eV on V) on a special quasirandom cell of 60 atoms, at 0 K and without the entropy of mixing; the gap is HSE06's without spin–orbit coupling, from that cell's highest filled level to its lowest empty one", "program": "The DFT code, and icet 4.0 for the arrangement", "known_error": "In our tests on seven magnetic oxides of Ti or V, HSE06's gap was 0.9 to 2.2 eV wider than the measured one."}, "notes": ["The gap is that of one small arrangement, whose outermost levels may lie on a few atoms, so it can differ in a larger cell.", "HSE06 can hold up the moments of an open d shell, and open a false gap in a compound that is really a metal, or make a real gap far too wide.", "r²SCAN+U can choose the wrong magnetic order for an end member, or give one to a crystal that really has none.", "In so small a cell the nearest of the shared sites are filled in an ordered way, and not at random.", "The distances are means over each shared site's 5 or 6 nearest atoms.", "V is spread evenly over 2 kinds of site, though real atoms may prefer one.", "The formation energy is relative to Ti's fitted energy, V's fitted energy and O₂'s fitted energy.", "The TiO₂ on the hull lies 8 meV per atom below its usual form, which is in space group P4_2/mnm (COD 9001681)."], "caution": "Some of these results are doubtful; see the notes after them.", "values": {"band_gap_eV": 2.2, "mixing_energy_meV_per_atom": 10.5, "interaction_parameter_eV_per_shared_site": 0.126, "formation_energy_eV_per_atom": -2.866, "net_spin_moment_μB_per_atom": 0.17, "mean_sizes_of_spin_moments_in_atomic_spheres_μB": {"V": 0.76}, "density_g_per_cm3": 3.85, "volume_Å3_per_atom": 11.71, "volume_above_vegards_law_percent": 0.4, "mean_nearest_neighbour_distances_Å": {"V–O": 1.92, "Ti–O": 1.94}}, "structure": {"cell": {"a": 12.176, "b": 3.715, "c": 6.491, "beta": 106.92}, "sites": [[{"V": 0.5, "Ti": 0.5}, "4i", 0.1003, 0, 0.1977], [{"V": 0.5, "Ti": 0.5}, "4i", 0.1954, 0, 0.7773], ["O", "4i", 0.0576, 0, 0.8706], ["O", "4i", 0.1342, 0, 0.5057], ["O", "4i", 0.2631, 0, 0.1523], ["O", "4i", 0.363, 0, 0.7937]], "relaxed_in": "r²SCAN+U", "starting_structure": "one between the relaxed VO2 and TiO2, both begun in the structure of VO2, which is a measured one from the Crystallography Open Database"}, "ground_state": {"method": "r²SCAN+U", "program": "dft", "energy_above_hull_meV_per_atom": 18}, "notes_on_the_results": {"notes": ["Those differ slightly, which adds to the error of any difference between the runs, and can by itself fail a check.", "By a learned potential, VO2 would distort in this structure and gain 1 meV per atom. Its energy and volume leave that out, while the alloy's cell was free to distort, so the mixing energy may be too low, and the departure from Vegard's law may be the distortion's.", "Among measured and predicted phases the hull is of TiO2 (I4_1/amd) and VO2 (P2_1/c), and lies 7 meV per atom below the end members in this structure, from which the mixing energy is taken.", "The cell's spins were started in the ferromagnetic order that was found for VO2, with its ions' orbitals filled as in the end members. No other start was tried, so a lower state may exist, and a real alloy's spins may be disordered. The mixing energy is taken from each end member's own lowest state, which for TiO2 has no moments.", "A U can give moments to a compound with one d electron that really has none, as it does the metal SrVO₃, and VO₂, whose ions really pair. An end member here has similarly small moments, so the alloy's values may share that doubt.", "The structure is the supercell's average, in VO2's symmetry, and the atoms lie up to 0.09 Å from its sites. A learned potential took the relaxation's first steps, and DFT finished it.", "Another structure of this formula, one from Alexandria in space group C2/m, lies 13 meV per atom below the crystal. That structure has a formation energy of −2.878 eV per atom and 11.7 Å³ per atom, and is listed with 12 atoms in its primitive cell. On its own mesh of k-points, that structure's gap is 1.2 eV in r²SCAN+U (a full calculation may find another magnetic order, and a gap that differs by about 1 eV)."]}, "run_times": {"this_property": ["r²SCAN+U single point, 33 runs (spin-polarised): from 4 s (12 atoms, 72 k-points) to 90 s (24 atoms, 384 k-points) on 16 vCPUs, summing to 14 min.", "r²SCAN+U single point, 10 runs (12 atoms): from 8 s (36 k-points, spin-polarised, light settings) to 39 s (72 k-points, spin-polarised) on 4 vCPUs, summing to 2.6 min.", "r²SCAN+U search for the lowest filling of the orbitals, 3 runs (12 atoms, 16 k-points, spin-polarised, light settings): 6 to 44 s each on 4 vCPUs (AMD EPYC), summing to 91 s.", "r²SCAN+U relaxation, 3 runs (12 atoms, spin-polarised): from 38 s (120 k-points, 8 steps) to 92 s (128 k-points, 15 steps) on 4 vCPUs (AMD EPYC), summing to 3.5 min.", "r²SCAN+U relaxation (12 atoms, 756 k-points, spin-polarised, 6 steps): 7 s on one H100 GPU.", "r²SCAN+U relaxation, 5 runs (spin-polarised): from 44 s (12 atoms, 768 k-points, 5 steps) to 94 s (24 atoms, 80 k-points, 13 steps) on 16 vCPUs (AMD EPYC), summing to 6.0 min.", "r²SCAN+U single point with band energies, 2 runs (12 atoms, 768 k-points, spin-polarised): 29 s (bands at 11 k-points) and 41 s (bands at 463 k-points) on 16 vCPUs (AMD EPYC).", "r²SCAN+U single point with band energies (12 atoms, 768 k-points, bands at 62 k-points, spin-polarised): 80 s on 4 vCPUs (AMD EPYC 9R45).", "The learned potential PET-MAD, first guess at the structure, which DFT may not use (12 atoms): 19 s on 4 vCPUs (Intel Xeon).", "r²SCAN+U single point, 3 runs (12 atoms): from 10 s (72 k-points, spin-polarised) to 17 s (270 k-points) on 4 vCPUs, summing to 43 s.", "r²SCAN+U relaxation, 2 runs (12 atoms, 6 steps): 13 s (36 k-points) and 16 s (72 k-points) on 4 vCPUs (Intel Xeon).", "r²SCAN+U relaxation (60 atoms, 64 k-points, spin-polarised, 8 steps): 16 min on 16 vCPUs (AMD EPYC).", "r²SCAN+U single point with band energies (12 atoms, 270 k-points, bands at 142 k-points): 8 s on 16 vCPUs (AMD EPYC).", "r²SCAN+U single point with band energies, 2 runs (12 atoms, 270 k-points): 20 s (bands at 26 k-points) and 21 s (bands at 31 k-points) on 4 vCPUs (Intel Xeon).", "The learned potential PET-OMat, relaxations of the shaken end members, with the choice of their supercell (60 atoms): 27 s on 4 vCPUs (Intel Xeon).", "icet and the learned potential PET-OMat, search for a special quasirandom structure, and its relaxation to start DFT from (60 atoms): 31 s on 4 vCPUs (Intel Xeon).", "r²SCAN+U relaxation, unconverged, 3 runs (60 atoms, 64 k-points, spin-polarised, 6 steps): 63 to 82 min each on 16 vCPUs, summing to 3.7 h.", "r²SCAN+U single point (60 atoms, 144 k-points, spin-polarised): 11 min on 32 vCPUs (AMD EPYC).", "r²SCAN+U single point with band energies, 2 runs (60 atoms, 144 k-points, spin-polarised): 23 min (bands at 142 k-points) and 25 min (bands at 69 k-points) on 32 vCPUs.", "HSE06 single point with band energies (60 atoms, 12 k-points, bands at 5 k-points, spin-polarised): 3.6 min on 32 vCPUs (AMD EPYC).", "Together these used 103 vCPU-hours and 7 s of an H100.", "Its runs, timed or not, include those on its pure end members."]}}